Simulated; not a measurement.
{"material": "amorphous La₈₀Zr₁₃Hf₇ oxide", "nominal_atomic_percent": {"Hf": 2.69, "La": 30.77, "O": 61.54, "Zr": 5.0}, "how_its_cells_were_made": "The learned potential PET-MAD-S 1.6 cooled 6 melts of about 100 atoms (starting temperature 3700 to 4100 K) at 86 to 270 K/ps, with its pressure corrected to DFT's, to 45% of their starting temperature, and then to 300 K in a few ps. VASP, in r²SCAN+rVV10 without spin, then relaxed each glass's atoms and volume at 0 K. Springs kept the hot anions from pairing. So fast a quench leaves more disorder than a real glass has, and the composition may really crystallise or unmix.", "cell": "Number 6 of 6. One cell's values scatter about the glass's.", "atoms_in_the_cell": {"Hf": 3, "La": 30, "O": 61, "Zr": 5}, "structure": {"method": "A learned potential's quench, last relaxed in r²SCAN+rVV10 by our DFT code.", "cubic_cell_side_angstrom": 11.669, "positions_angstrom": {"Hf": [[7.7, 4.51, 5.76], [0.3, 0.37, 5.82], [6.91, 1.47, 0.07]], "La": [[1.94, 2.85, 1.99], [6.28, 9.0, 5.67], [10.94, 3.0, 4.17], [5.07, 1.71, 8.07], [3.71, 8.75, 2.58], [0.69, 6.74, 2.57], [0.23, 7.86, 8.61], [5.94, 2.36, 3.59], [4.77, 5.85, 8.12], [5.17, 4.47, 0.46], [5.79, 9.83, 9.25], [2.47, 3.49, 9.95], [2.68, 3.68, 5.68], [2.31, 10.96, 8.59], [9.37, 10.94, 8.74], [3.06, 7.7, 10.83], [2.46, 8.09, 5.84], [8.88, 4.32, 1.52], [10.46, 9.27, 4.91], [11.1, 1.93, 11.15], [10.67, 5.89, 5.88], [8.11, 0.46, 5.86], [9.77, 8.57, 11.56], [8.21, 7.37, 8.17], [8.18, 3.29, 9.03], [8.11, 6.95, 3.38], [3.64, 11.61, 5.0], [6.86, 10.45, 2.55], [3.82, 0.22, 0.15], [0.97, 10.53, 2.1]], "O": [[1.65, 10.57, 6.18], [3.19, 1.24, 9.61], [6.47, 4.86, 4.14], [3.57, 2.77, 0.39], [8.19, 9.12, 9.94], [9.42, 4.15, 7.1], [8.23, 9.28, 4.22], [7.59, 10.12, 7.32], [0.09, 3.8, 9.31], [11.03, 11.63, 3.83], [7.4, 1.35, 7.99], [6.07, 11.38, 4.63], [10.03, 1.64, 9.04], [2.51, 8.4, 8.38], [10.54, 2.31, 1.91], [9.99, 6.6, 9.7], [1.19, 0.84, 0.71], [8.22, 0.71, 3.27], [6.35, 2.98, 10.47], [4.05, 4.01, 3.07], [10.1, 7.98, 7.04], [5.33, 9.44, 1.02], [10.42, 10.89, 6.61], [10.34, 1.73, 6.0], [11.11, 9.8, 9.8], [10.5, 6.22, 0.87], [5.8, 7.58, 3.5], [0.86, 4.5, 3.4], [6.97, 3.06, 1.46], [3.58, 3.73, 7.86], [5.8, 0.72, 1.55], [0.39, 3.9, 6.21], [3.2, 11.17, 2.58], [2.86, 6.82, 3.63], [5.62, 7.61, 10.34], [8.05, 6.58, 5.79], [7.92, 8.53, 1.38], [9.57, 3.82, 11.07], [0.92, 6.71, 6.64], [9.19, 4.56, 4.14], [10.43, 7.14, 3.87], [0.97, 8.87, 3.86], [4.49, 6.72, 1.19], [3.55, 10.05, 10.39], [7.33, 2.58, 5.39], [3.88, 5.3, 10.28], [4.1, 5.81, 5.76], [1.78, 8.47, 1.1], [8.8, 0.82, 0.26], [4.12, 9.33, 4.86], [1.06, 6.48, 10.38], [0.76, 3.87, 0.22], [1.48, 1.61, 4.6], [5.96, 0.2, 10.5], [4.38, 11.2, 7.53], [4.36, 2.07, 5.58], [7.19, 5.89, 1.07], [10.33, 10.33, 1.43], [0.91, 1.31, 7.53], [6.78, 4.76, 7.64], [5.87, 7.88, 7.63]], "Zr": [[11.14, 2.79, 7.64], [6.22, 7.67, 0.55], [11.17, 5.3, 10.82], [4.65, 5.83, 3.83], [9.78, 0.46, 2.19]]}}, "density": {"method": "The volume that VASP's r²SCAN+rVV10 gave after the learned potential's quench.", "known_error": "It was 4% from the measured density (root mean square) in 45 oxide glasses and dense films.", "g_per_cm3": 6.41}, "thermal_conductivity": {"method": "Calculated by the harmonic theory of Allen and Feldman, in r²SCAN+rVV10 without spin, by our plane-wave PAW DFT code. That relaxed the cell's atoms again at its volume, to 0.003 eV/Å, and found its force constants by perturbation theory, at 500 eV and Γ. They were interpolated to 4×4×4 wavevectors, with the long-ranged forces of the Born charges. A mode's diffusivity sums its couplings to the others by the heat flux, and we gave that sum's delta function a Gaussian's standard deviation of 0.85 meV, which is four spacings of the lower half of the modes. The modes have Bose–Einstein statistics, and the structure is frozen at every temperature. Anharmonicity, the long free paths of sound waves, any electrons' heat and a film's interfaces are left out.", "known_error": "It usually reads low, and it failed its check on films. For about 55 bulk oxide glasses at room temperature, it gave a median 0.8 of the measured value, and 0.65 to 1.1 for eight in ten. About a quarter of those were measured as diffusivities, which we multiplied by our own heat capacities. For 19 oxide and nitride films the median was 0.8 too, but that range was 0.5 to 1.6, and it predicted the changes between one laboratory's films no better than assuming none. In–Zn and In–Ga–Zn oxides read 0.45 to 0.75, and no oxide of Hf or Zr could be checked. Other temperatures are nearly unchecked, and the cold values can be much lower still, as Si₃N₄'s was at 100 K.", "at_300_k_w_per_m_k": 0.77, "along_x_y_and_z_at_300_k_w_per_m_k": [0.786, 0.775, 0.75], "by_temperature_w_per_m_k": {"100 K": 0.445, "150 K": 0.585, "200 K": 0.674, "250 K": 0.732, "300 K": 0.77, "400 K": 0.815, "500 K": 0.838, "600 K": 0.851}}, "dielectric_response": {"method": "Perturbation theory in r²SCAN+rVV10 by our DFT code, on a shifted 2×2×2 mesh, with the ions' part from the harmonic modes at Γ. One soft mode can dominate that part in a cell.", "known_error": "These weren't themselves checked against measurements. In 356 oxide cells both constants were a median 2% above those of a method in VASP, whose static constant erred by about 25% against measured oxides. That one was 1.6 to 1.8 times too high for five of nine films with much La or Zr, and only 0.4 to 0.6 of the four highest measured constants, those of Nb₂O₅, SrTa₂O₆, LaLuO₃ and a bismuth borate.", "electronic_dielectric_constant": 4.35, "static_dielectric_constant": 26.9, "mean_born_charges_e": {"Hf": 4.7, "La": 4.11, "O": -2.65, "Zr": 4.85}}, "notes_on_the_results": {"remarks": ["2 of the 6 melts showed Bragg peaks at first, and ended amorphous only when cooled again, faster."]}, "run_times": ["r²SCAN+rVV10 relaxation, perturbation theory with a field and Allen–Feldman sums in our DFT code (99 atoms): 760 s on 16 vCPUs (AMD EPYC)."]}